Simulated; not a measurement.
{"formula": "Y3Zn2Ge4", "space_group": "C2/m", "property": "Bader charges", "method": {"name": "r²SCAN, with Bader's analysis of the density", "program": "our DFT code", "known_error": "In our tests on over 100 crystals, our DFT code's and VASP's mean charges of an element differed by 0.01 e in the median, and by about 0.3 e at most, in perchlorates, where our DFT code's match a calculation with all the electrons."}, "notes": ["Sites are numbered by element in the order of the structure's list, and are given only where an element's atoms differ by 0.05 e or more.", "A Bader charge is not an oxidation state: in a salt it's usually smaller, and in an alloy it also counts how the atoms share the space.", "Our own script averages the atoms' charges, and gives any maximum of the density on a bond between two like atoms of a non-metal or metalloid to those atoms.", "Electrons between the atoms, as in an electride, count as an atom's unless the density has a maximum there."], "structure": {"cell": {"a": 11.176, "b": 4.117, "c": 8.512, "beta": 111.47}, "sites": [["Y", "2a", 0, 0, 0], ["Y", "4i", 0.3781, 0, 0.3094], ["Zn", "4i", 0.3144, 0, 0.6578], ["Ge", "4i", 0.0865, 0, 0.3944], ["Ge", "4i", 0.2877, 0, 0.9396]], "relaxed_in": "r²SCAN", "starting_structure": "a calculated one from the Alexandria database"}, "values": {"mean_charges_e": {"Y": 1.6, "Zn": -0.04, "Ge": -1.18}, "charges_of_unlike_sites_e": {"Y1": 1.65, "Y2": 1.58, "Ge1": -1.24, "Ge2": -1.11}, "mean_basin_volumes_Å3": {"Y": 16.5, "Zn": 16.1, "Ge": 25.2}}, "ground_state": {"method": "r²SCAN", "program": "our DFT code", "energy_above_hull_meV_per_atom": 70, "magnetic_order": "none"}, "run_times": {"this_property": ["Our DFT code, r²SCAN single point with Bader charges (9 atoms, 480 k-points): 13 s on 16 vCPUs (AMD EPYC)."]}}